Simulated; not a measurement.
{"formula": "C8H21O4PS", "space_group": "P-1", "property": "electric field gradients and quadrupole couplings", "method": {"name": "r²SCAN+rVV10", "program": "dft", "known_error": "In our tests on 74 crystals, 83 quadrupole couplings of various elements lay typically 10% from the measured ones, and within 25% four times in five, though small ones can be far off."}, "notes": ["The gradients are for atoms at rest. Vzz is the tensor's principal value of largest size. A coupling is the size of eQVzz/h, for the isotope's tabulated quadrupole moment Q (Stone, IAEA, INDC(NDS)-0833, 2021). A site's number counts its element's sites in the structure's order.", "Our tests had no ²H. Where water or a CH₃, NH₃ or NH₄ group turns, a measured coupling is an average, and can be far smaller.", "The remaining notes are on the crystal's structure and ground state.", "In a crystal of molecules, the gap in r²SCAN+rVV10 was typically 35 to 45% narrower than by G₀W₀ in our tests."], "caution": "Some of these results are doubtful; see the notes after them.", "values": {"sites": {"C1": {"Vzz_1e21_V_per_m2": 1.03, "asymmetry": 0.72}, "C2": {"Vzz_1e21_V_per_m2": 1.06, "asymmetry": 0.62}, "C3": {"Vzz_1e21_V_per_m2": 1.08, "asymmetry": 0.59}, "C4": {"Vzz_1e21_V_per_m2": 1.23, "asymmetry": 0.65}, "C5": {"Vzz_1e21_V_per_m2": 1.23, "asymmetry": 0.18}, "C6": {"Vzz_1e21_V_per_m2": 1.2, "asymmetry": 0.21}, "C7": {"Vzz_1e21_V_per_m2": 1.24, "asymmetry": 0.06}, "C8": {"Vzz_1e21_V_per_m2": 1.34, "asymmetry": 0.45}, "H1": {"Vzz_1e21_V_per_m2": 2.64, "asymmetry": 0.02, "isotope": "2H", "quadrupole_coupling_size_MHz": 0.182, "highest_NQR_line_MHz": 0.138}, "H2": {"Vzz_1e21_V_per_m2": 2.64, "asymmetry": 0.02, "isotope": "2H", "quadrupole_coupling_size_MHz": 0.182, "highest_NQR_line_MHz": 0.138}, "H3": {"Vzz_1e21_V_per_m2": 2.63, "asymmetry": 0.02, "isotope": "2H", "quadrupole_coupling_size_MHz": 0.182, "highest_NQR_line_MHz": 0.137}, "H4": {"Vzz_1e21_V_per_m2": 2.81, "asymmetry": 0.04, "isotope": "2H", "quadrupole_coupling_size_MHz": 0.194, "highest_NQR_line_MHz": 0.148}, "H5": {"Vzz_1e21_V_per_m2": 2.59, "asymmetry": 0.03, "isotope": "2H", "quadrupole_coupling_size_MHz": 0.179, "highest_NQR_line_MHz": 0.136}, "H6": {"Vzz_1e21_V_per_m2": 2.63, "asymmetry": 0.02, "isotope": "2H", "quadrupole_coupling_size_MHz": 0.182, "highest_NQR_line_MHz": 0.137}, "H7": {"Vzz_1e21_V_per_m2": 2.65, "asymmetry": 0.03, "isotope": "2H", "quadrupole_coupling_size_MHz": 0.183, "highest_NQR_line_MHz": 0.138}, "H8": {"Vzz_1e21_V_per_m2": 2.64, "asymmetry": 0.03, "isotope": "2H", "quadrupole_coupling_size_MHz": 0.182, "highest_NQR_line_MHz": 0.138}, "H9": {"Vzz_1e21_V_per_m2": 2.84, "asymmetry": 0.05, "isotope": "2H", "quadrupole_coupling_size_MHz": 0.196, "highest_NQR_line_MHz": 0.15}, "H10": {"Vzz_1e21_V_per_m2": 2.84, "asymmetry": 0.05, "isotope": "2H", "quadrupole_coupling_size_MHz": 0.196, "highest_NQR_line_MHz": 0.149}, "H11": {"Vzz_1e21_V_per_m2": 2.59, "asymmetry": 0.03, "isotope": "2H", "quadrupole_coupling_size_MHz": 0.179, "highest_NQR_line_MHz": 0.135}, "H12": {"Vzz_1e21_V_per_m2": 2.82, "asymmetry": 0.03, "isotope": "2H", "quadrupole_coupling_size_MHz": 0.195, "highest_NQR_line_MHz": 0.147}, "H13": {"Vzz_1e21_V_per_m2": 2.8, "asymmetry": 0.04, "isotope": "2H", "quadrupole_coupling_size_MHz": 0.193, "highest_NQR_line_MHz": 0.147}, "H14": {"Vzz_1e21_V_per_m2": 2.78, "asymmetry": 0.04, "isotope": "2H", "quadrupole_coupling_size_MHz": 0.192, "highest_NQR_line_MHz": 0.146}, "H15": {"Vzz_1e21_V_per_m2": 2.83, "asymmetry": 0.04, "isotope": "2H", "quadrupole_coupling_size_MHz": 0.195, "highest_NQR_line_MHz": 0.149}, "H16": {"Vzz_1e21_V_per_m2": 2.84, "asymmetry": 0.03, "isotope": "2H", "quadrupole_coupling_size_MHz": 0.196, "highest_NQR_line_MHz": 0.149}, "H17": {"Vzz_1e21_V_per_m2": 2.81, "asymmetry": 0.03, "isotope": "2H", "quadrupole_coupling_size_MHz": 0.194, "highest_NQR_line_MHz": 0.147}, "H18": {"Vzz_1e21_V_per_m2": 2.84, "asymmetry": 0.06, "isotope": "2H", "quadrupole_coupling_size_MHz": 0.196, "highest_NQR_line_MHz": 0.15}, "H19": {"Vzz_1e21_V_per_m2": 2.65, "asymmetry": 0.03, "isotope": "2H", "quadrupole_coupling_size_MHz": 0.183, "highest_NQR_line_MHz": 0.139}, "H20": {"Vzz_1e21_V_per_m2": 2.83, "asymmetry": 0.03, "isotope": "2H", "quadrupole_coupling_size_MHz": 0.196, "highest_NQR_line_MHz": 0.148}, "H21": {"Vzz_1e21_V_per_m2": 2.68, "asymmetry": 0.17, "isotope": "2H", "quadrupole_coupling_size_MHz": 0.185, "highest_NQR_line_MHz": 0.147}, "P": {"Vzz_1e21_V_per_m2": 0.28, "asymmetry": 0.77}, "O1": {"Vzz_1e21_V_per_m2": 12.8, "asymmetry": 0.17, "Vzz_axis": "towards a neighbouring S", "isotope": "17O", "quadrupole_coupling_size_MHz": 7.91, "highest_NQR_line_MHz": 2.36}, "O2": {"Vzz_1e21_V_per_m2": 12.7, "asymmetry": 0.13, "Vzz_axis": "towards a neighbouring S", "isotope": "17O", "quadrupole_coupling_size_MHz": 7.84, "highest_NQR_line_MHz": 2.34}, "O3": {"Vzz_1e21_V_per_m2": 13.3, "asymmetry": 0.22, "Vzz_axis": "towards a neighbouring S", "isotope": "17O", "quadrupole_coupling_size_MHz": 8.25, "highest_NQR_line_MHz": 2.45}, "O4": {"Vzz_1e21_V_per_m2": 14.5, "asymmetry": 0.94, "Vzz_axis": "at 47° to the line to its nearest atom, an H", "isotope": "17O", "quadrupole_coupling_size_MHz": 8.99, "highest_NQR_line_MHz": 2.4}, "S": {"Vzz_1e21_V_per_m2": 5.99, "asymmetry": 0.32, "isotope": "33S", "quadrupole_coupling_size_MHz": 10.1, "highest_NQR_line_MHz": 5.12}}}, "structure": {"cell": {"a": 8.075, "b": 8.851, "c": 9.424, "alpha": 91.01, "beta": 109.32, "gamma": 112.65}, "sites": [["C", "2i", 0.1011, 0.2519, 0.1436], ["C", "2i", 0.0997, 0.3694, 0.4386], ["C", "2i", 0.155, 0.972, 0.7177], ["C", "2i", 0.2231, 0.6861, 0.842], ["C", "2i", 0.2174, 0.4305, 0.1307], ["C", "2i", 0.2755, 0.3372, 0.526], ["C", "2i", 0.2855, 0.0928, 0.8668], ["C", "2i", 0.3795, 0.72, 0.7747], ["H", "2i", 0, 0.1807, 0.0308], ["H", "2i", 0.0056, 0.3479, 0.5042], ["H", "2i", 0.0366, 0.0053, 0.655], ["H", "2i", 0.1256, 0.4961, 0.0884], ["H", "2i", 0.1423, 0.5525, 0.8337], ["H", "2i", 0.1414, 0.4974, 0.417], ["H", "2i", 0.1934, 0.1883, 0.1951], ["H", "2i", 0.2343, 0.9715, 0.6434], ["H", "2i", 0.2042, 0.0998, 0.9369], ["H", "2i", 0.2356, 0.2092, 0.5445], ["H", "2i", 0.2827, 0.7423, 0.9622], ["H", "2i", 0.2882, 0.4303, 0.0501], ["H", "2i", 0.319, 0.669, 0.6536], ["H", "2i", 0.3265, 0.5022, 0.2402], ["H", "2i", 0.354, 0.2166, 0.8419], ["H", "2i", 0.3517, 0.417, 0.6371], ["H", "2i", 0.3756, 0.3632, 0.466], ["H", "2i", 0.3991, 0.0566, 0.9329], ["H", "2i", 0.4681, 0.8524, 0.7883], ["H", "2i", 0.4744, 0.6619, 0.8334], ["H", "2i", 0.5, 0.8567, 0.4874], ["P", "2i", 0.0449, 0.7608, 0.7444], ["O", "2i", 0.0506, 0.7292, 0.268], ["O", "2i", 0.3112, 0.88, 0.1795], ["O", "2i", 0.289, 1.0064, 0.4001], ["O", "2i", 0.3729, 0.7685, 0.4192], ["S", "2i", 0.2478, 0.8505, 0.3078]], "relaxed_in": "r²SCAN+rVV10", "starting_structure": "a measured one from the Crystallography Open Database"}, "ground_state": {"method": "r²SCAN+rVV10", "program": "dft", "energy_above_hull_meV_per_atom": 115, "magnetic_order": "none"}, "notes_on_the_results": {"notes": ["By Löwdin's projections, O1's p orbital along the axis of Vzz holds 1.46 electrons, and the two across it 1.78 each on average; O3's p orbital along the axis of Vzz holds 1.45 electrons, and the two across it 1.79 each on average; O4's p orbital along the axis of Vzz holds 1.40 electrons, and the two across it 1.80 each on average. These counts move charge from anions to cations, so they compare only between sites with like neighbours, and to about 0.03 electron. In our tests such counts followed large changes of a gradient, but not always those of about 10%.", "Where the asymmetry is near 1, Vzz's sign and axis say little.", "The remaining notes are on the crystal's structure and ground state.", "Its volume ends 5% smaller than in the measured structure from which it began. The calculation leaves out thermal and zero-point expansion."]}, "run_times": {"this_property": ["r²SCAN+rVV10 single point with electric field gradients (70 atoms, 80 k-points): 38 s on 16 vCPUs (Intel Xeon).", "r²SCAN+rVV10 single point (70 atoms, 80 k-points): 62 s on 16 vCPUs (Intel Xeon).", "Together these used 27 vCPU-minutes."]}}